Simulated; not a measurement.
{"formula": "Sc3GaO6", "space_group": "Cmc2_1", "property": "infrared spectrum", "method": {"name": "r²SCAN, from the harmonic vibrations at Γ and the Born charges", "program": "dft", "known_error": "In our tests of r²SCAN on 200 measured infrared and Raman lines of 41 crystals, half of the frequencies were within 1.6% and nine in ten within 7%, soft ones worst, but no intensity was compared with a measurement."}, "notes": ["By symmetry, the optical modes are 13A2, seen in Raman spectra alone; and 16A1 + 12B1 + 16B2, seen in both Raman and infrared spectra.", "Only a few kinds of bond are examined in naming a mode's motion, so it may also stretch others.", "The lines are at their harmonic, transverse frequencies. Stability away from Γ wasn't calculated. Intensities are areas, averaged over directions and for a mole of the formula as it's written. A relative one has the largest as 100, and is null where symmetry forbids the line. Brackets give the direction of the field that is absorbed. Only the main shares of the kinetic energy are given.", "The remaining notes are on the crystal's structure and ground state.", "The gap in r²SCAN is typically 20 to 30% too narrow, by our tests."], "caution": "Some of these results are doubtful; see the notes after them.", "structure": {"cell": {"a": 8.285, "b": 10.42, "c": 5.117}, "sites": [["Sc", "4a", 0, 0.0995, 0], ["Sc", "8b", 0.1929, 0.3967, 0.0573], ["Ga", "4a", 0, 0.3038, 0.5798], ["O", "4a", 0, 0.2844, 0.227], ["O", "4a", 0, 0.4625, 0.7453], ["O", "8b", 0.1617, 0.0236, 0.2779], ["O", "8b", 0.1639, 0.2288, 0.7737]], "relaxed_in": "r²SCAN", "starting_structure": "a calculated one from the Alexandria database"}, "values": {"infrared_active_lines": 44, "strongest_line_cm-1": 394, "its_intensity_km_per_mol": 1558, "total_intensity_km_per_mol": 9315, "highest_polar_longitudinal_frequency_cm-1": 753, "lines": [{"frequency_cm-1": 108, "symmetry": "A2", "relative_intensity": null, "raman_active": true, "kinetic_energy": "Ga 55%, Sc 27%, O 17%"}, {"frequency_cm-1": 141, "symmetry": "A1 (∥ c)", "relative_intensity": 2, "raman_active": true, "kinetic_energy": "Ga 64%, O 23%", "motion": "shifts GaO₄ groups"}, {"frequency_cm-1": 157, "symmetry": "B1 (∥ a)", "relative_intensity": 2, "raman_active": true, "kinetic_energy": "Sc 64%, O 21%, Ga 15%"}, {"frequency_cm-1": 173, "symmetry": "A2", "relative_intensity": null, "raman_active": true, "kinetic_energy": "Sc 59%, O 36%"}, {"frequency_cm-1": 177, "symmetry": "A1 (∥ c)", "relative_intensity": 7, "raman_active": true, "kinetic_energy": "O 62%, Sc 26%"}, {"frequency_cm-1": 180, "symmetry": "B2 (∥ b)", "relative_intensity": 0, "raman_active": true, "kinetic_energy": "Ga 56%, Sc 23%, O 21%", "motion": "shifts GaO₄ groups"}, {"frequency_cm-1": 184, "symmetry": "B1 (∥ a)", "relative_intensity": 0, "raman_active": true, "kinetic_energy": "Sc 63%, Ga 19%, O 18%"}, {"frequency_cm-1": 187, "symmetry": "A2", "relative_intensity": null, "raman_active": true, "kinetic_energy": "O 57%, Sc 32%"}, {"frequency_cm-1": 207, "symmetry": "B2 (∥ b)", "relative_intensity": 6, "raman_active": true, "kinetic_energy": "Sc 58%, Ga 28%"}, {"frequency_cm-1": 218, "symmetry": "A1 (∥ c)", "relative_intensity": 7, "raman_active": true, "kinetic_energy": "Sc 79%"}, {"frequency_cm-1": 220, "symmetry": "A2", "relative_intensity": null, "raman_active": true, "kinetic_energy": "Sc 86%"}, {"frequency_cm-1": 221, "symmetry": "B1 (∥ a)", "relative_intensity": 14, "raman_active": true, "kinetic_energy": "Sc 61%, Ga 20%, O 19%"}, {"frequency_cm-1": 222, "symmetry": "B2 (∥ b)", "relative_intensity": 9, "raman_active": true, "kinetic_energy": "Sc 56%, Ga 33%"}, {"frequency_cm-1": 231, "symmetry": "A1 (∥ c)", "relative_intensity": 0, "raman_active": true, "kinetic_energy": "Sc 79%, O 20%"}, {"frequency_cm-1": 253, "symmetry": "A2", "relative_intensity": null, "raman_active": true, "kinetic_energy": "Sc 77%, O 21%"}, {"frequency_cm-1": 257, "symmetry": "B2 (∥ b)", "relative_intensity": 4, "raman_active": true, "kinetic_energy": "Sc 84%"}, {"frequency_cm-1": 259, "symmetry": "B1 (∥ a)", "relative_intensity": 19, "raman_active": true, "kinetic_energy": "O 83%, Sc 16%", "motion": "stretches Sc–O"}, {"frequency_cm-1": 265, "symmetry": "A1 (∥ c)", "relative_intensity": 1, "raman_active": true, "kinetic_energy": "O 54%, Ga 27%, Sc 20%"}, {"frequency_cm-1": 293, "symmetry": "A2", "relative_intensity": null, "raman_active": true, "kinetic_energy": "Sc 56%, O 43%"}, {"frequency_cm-1": 306, "symmetry": "A1 (∥ c)", "relative_intensity": 11, "raman_active": true, "kinetic_energy": "O 74%, Sc 23%"}, {"frequency_cm-1": 308, "symmetry": "B2 (∥ b)", "relative_intensity": 32, "raman_active": true, "kinetic_energy": "Sc 67%, O 30%"}, {"frequency_cm-1": 315, "symmetry": "B1 (∥ a)", "relative_intensity": 52, "raman_active": true, "kinetic_energy": "O 80%, Sc 16%", "motion": "stretches Sc–O"}, {"frequency_cm-1": 330, "symmetry": "A1 (∥ c)", "relative_intensity": 12, "raman_active": true, "kinetic_energy": "Sc 72%, O 19%"}, {"frequency_cm-1": 337, "symmetry": "B2 (∥ b)", "relative_intensity": 90, "raman_active": true, "kinetic_energy": "O 60%, Sc 39%", "motion": "stretches Sc–O"}, {"frequency_cm-1": 347, "symmetry": "A2", "relative_intensity": null, "raman_active": true, "kinetic_energy": "O 78%, Sc 21%", "motion": "turns GaO₄ groups"}, {"frequency_cm-1": 350, "symmetry": "B1 (∥ a)", "relative_intensity": 32, "raman_active": true, "kinetic_energy": "O 75%, Sc 18%", "motion": "stretches Sc–O"}, {"frequency_cm-1": 371, "symmetry": "B1 (∥ a)", "relative_intensity": 7, "raman_active": true, "kinetic_energy": "O 91%"}, {"frequency_cm-1": 372, "symmetry": "A1 (∥ c)", "relative_intensity": 19, "raman_active": true, "kinetic_energy": "O 64%, Sc 29%", "motion": "stretches Sc–O"}, {"frequency_cm-1": 385, "symmetry": "B2 (∥ b)", "relative_intensity": 12, "raman_active": true, "kinetic_energy": "O 74%, Sc 23%", "motion": "bends GaO₄ groups"}, {"frequency_cm-1": 385, "symmetry": "A2", "relative_intensity": null, "raman_active": true, "kinetic_energy": "O 86%", "motion": "stretches Sc–O"}, {"frequency_cm-1": 394, "symmetry": "A1 (∥ c)", "relative_intensity": 100, "raman_active": true, "kinetic_energy": "O 57%, Sc 40%", "motion": "stretches Sc–O"}, {"frequency_cm-1": 399, "symmetry": "B1 (∥ a)", "relative_intensity": 39, "raman_active": true, "kinetic_energy": "Sc 79%, O 21%"}, {"frequency_cm-1": 401, "symmetry": "A2", "relative_intensity": null, "raman_active": true, "kinetic_energy": "O 82%", "motion": "stretches Sc–O"}, {"frequency_cm-1": 409, "symmetry": "B2 (∥ b)", "relative_intensity": 6, "raman_active": true, "kinetic_energy": "Sc 55%, O 41%", "motion": "stretches Sc–O"}, {"frequency_cm-1": 412, "symmetry": "A1 (∥ c)", "relative_intensity": 4, "raman_active": true, "kinetic_energy": "O 81%", "motion": "bends GaO₄ groups"}, {"frequency_cm-1": 418, "symmetry": "A2", "relative_intensity": null, "raman_active": true, "kinetic_energy": "O 95%", "motion": "stretches Sc–O"}, {"frequency_cm-1": 430, "symmetry": "B2 (∥ b)", "relative_intensity": 8, "raman_active": true, "kinetic_energy": "O 86%", "motion": "turns GaO₄ groups"}, {"frequency_cm-1": 431, "symmetry": "A1 (∥ c)", "relative_intensity": 6, "raman_active": true, "kinetic_energy": "O 60%, Sc 34%"}, {"frequency_cm-1": 434, "symmetry": "B1 (∥ a)", "relative_intensity": 0, "raman_active": true, "kinetic_energy": "O 92%", "motion": "turns GaO₄ groups"}, {"frequency_cm-1": 454, "symmetry": "B1 (∥ a)", "relative_intensity": 16, "raman_active": true, "kinetic_energy": "O 88%", "motion": "stretches Sc–O"}, {"frequency_cm-1": 461, "symmetry": "B2 (∥ b)", "relative_intensity": 0, "raman_active": true, "kinetic_energy": "O 96%", "motion": "stretches Sc–O"}, {"frequency_cm-1": 463, "symmetry": "A1 (∥ c)", "relative_intensity": 15, "raman_active": true, "kinetic_energy": "O 81%, Sc 18%"}, {"frequency_cm-1": 473, "symmetry": "A2", "relative_intensity": null, "raman_active": true, "kinetic_energy": "O 89%"}, {"frequency_cm-1": 494, "symmetry": "B2 (∥ b)", "relative_intensity": 4, "raman_active": true, "kinetic_energy": "O 60%, Sc 25%"}, {"frequency_cm-1": 516, "symmetry": "B1 (∥ a)", "relative_intensity": 0, "raman_active": true, "kinetic_energy": "O 88%"}, {"frequency_cm-1": 555, "symmetry": "B2 (∥ b)", "relative_intensity": 0, "raman_active": true, "kinetic_energy": "O 94%"}, {"frequency_cm-1": 593, "symmetry": "A1 (∥ c)", "relative_intensity": 1, "raman_active": true, "kinetic_energy": "O 88%", "motion": "stretches Ga–O antisymmetrically"}, {"frequency_cm-1": 600, "symmetry": "A2", "relative_intensity": null, "raman_active": true, "kinetic_energy": "O 93%"}, {"frequency_cm-1": 607, "symmetry": "B2 (∥ b)", "relative_intensity": 17, "raman_active": true, "kinetic_energy": "O 91%", "motion": "stretches Ga–O antisymmetrically"}, {"frequency_cm-1": 629, "symmetry": "A1 (∥ c)", "relative_intensity": 0, "raman_active": true, "kinetic_energy": "O 86%"}, {"frequency_cm-1": 634, "symmetry": "B2 (∥ b)", "relative_intensity": 1, "raman_active": true, "kinetic_energy": "O 93%", "motion": "stretches Sc–O"}, {"frequency_cm-1": 639, "symmetry": "B1 (∥ a)", "relative_intensity": 20, "raman_active": true, "kinetic_energy": "O 92%"}, {"frequency_cm-1": 648, "symmetry": "A2", "relative_intensity": null, "raman_active": true, "kinetic_energy": "O 93%", "motion": "stretches Sc–O"}, {"frequency_cm-1": 656, "symmetry": "A1 (∥ c)", "relative_intensity": 15, "raman_active": true, "kinetic_energy": "O 94%", "motion": "stretches Ga–O"}, {"frequency_cm-1": 677, "symmetry": "B2 (∥ b)", "relative_intensity": 0, "raman_active": true, "kinetic_energy": "O 99%", "motion": "stretches Ga–O"}, {"frequency_cm-1": 687, "symmetry": "A1 (∥ c)", "relative_intensity": 7, "raman_active": true, "kinetic_energy": "O 91%", "motion": "stretches Ga–O"}, {"frequency_cm-1": 718, "symmetry": "B2 (∥ b)", "relative_intensity": 0, "raman_active": true, "kinetic_energy": "O 91%", "motion": "stretches Ga–O"}]}, "ground_state": {"method": "r²SCAN", "program": "dft", "energy_above_hull_meV_per_atom": 61, "magnetic_order": "none"}, "notes_on_the_results": {"notes": ["The second strongest line, at 337 cm⁻¹, is 90% as strong as the strongest, so a small error could make them change places.", "The Born charges, as means over directions and each element's atoms, are 3.78 for Sc, 2.77 for Ga and −2.35 for O. A line's dipole needn't follow from the mean Born charges, since their principal values run from −3.01 to −1.96 for O.", "The remaining notes are on the crystal's structure and ground state.", "Another structure of this formula, one from Alexandria in space group R-3, lies 50 meV per atom below the crystal."]}, "run_times": {"this_property": ["r²SCAN DFPT Γ-point phonons, permittivity and Born charges with their ground state (20 atoms, 48 k-points, further k-points of its own for the field's response): 41 s on 16 vCPUs (AMD EPYC)."]}}